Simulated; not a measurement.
{"formula": "HfGe2F8", "space_group": "C2/m", "property": "electronic permittivity and Born charges", "method": {"name": "HSE06 perturbation theory, with the ions held, on the structure from r²SCAN+rVV10", "program": "dft", "known_error": "In our tests of HSE06 on 19 crystals without moments, the electronic permittivity was typically 2% from the measured one, and at worst 35% too low."}, "notes": ["The indices and the reflectance, at normal incidence, hold well below the gap and above the vibrations, and the polarisability is by Clausius and Mossotti's relation. A single permittivity is a mean over directions, and the single index and the reflectance follow from the mean electronic permittivity. The principal indices are listed lowest first, and the birefringence is their spread.", "Tensors have x along a and y in the plane of a and b, and a Born tensor is that of the atom at its site's listed position, with a row for each direction of the field. An element's sites are numbered in the structure's order.", "The structure's stability wasn't tested in HSE06.", "The values leave out spin–orbit coupling.", "The remaining notes are on the crystal's structure and ground state.", "The gap of a halide in r²SCAN+rVV10 is typically 25 to 35% too narrow, by our tests."], "values": {"electronic_permittivity": 2.58, "refractive_index": 1.61, "principal_refractive_indices": [1.564, 1.62, 1.634], "birefringence": 0.07, "reflectance_below_the_gap": 0.054, "electronic_polarisability_Å3_per_formula_unit": 13.6, "electronic_permittivity_tensor": [[2.62, 0, 0.03], [0, 2.67, 0], [0.03, 0, 2.45]], "born_charges_e": [{"site": "Hf", "mean": 5.05, "tensor": [[5.22, 0, -0.44], [0, 5.52, 0], [0.24, 0, 4.43]]}, {"site": "Ge", "mean": 2.89, "tensor": [[2.86, 0, 0.34], [0, 3.17, 0], [0.12, 0, 2.64]]}, {"site": "F1", "mean": -1.42, "tensor": [[-2.76, 0, 0.83], [0, -0.54, 0], [0.54, 0, -0.97]]}, {"site": "F2", "mean": -1.18, "tensor": [[-1.1, 0, -0.37], [0, -0.49, 0], [-0.14, 0, -1.94]]}, {"site": "F3", "mean": -1.41, "tensor": [[-0.81, -0.34, -0.29], [-0.42, -2.45, -0.74], [-0.32, -0.5, -0.98]]}]}, "structure": {"cell": {"a": 9.212, "b": 7.24, "c": 5.093, "beta": 104.22}, "sites": [["Hf", "2a", 0, 0, 0], ["Ge", "4i", 0.3565, 0, 0.7154], ["F", "4i", 0.1309, 0, 0.7346], ["F", "4i", 0.3843, 0, 0.0846], ["F", "8j", 0.1279, 0.1963, 0.218]], "relaxed_in": "r²SCAN+rVV10", "starting_structure": "a calculated one from the Alexandria database"}, "ground_state": {"method": "r²SCAN+rVV10", "program": "dft", "energy_above_hull_meV_per_atom": 76, "magnetic_order": "none"}, "notes_on_the_results": {"notes": ["Light that passes straight through the layers has indices of 1.619 and 1.634, which differ by 0.015."]}, "run_times": {"this_property": ["HSE06 single point (11 atoms, 18 k-points): 8 s on 16 vCPUs (Intel Xeon).", "HSE06 DFPT permittivity and Born charges with their ground state (11 atoms, 18 k-points, further k-points of its own for the field's response): 71 s on 16 vCPUs (Intel Xeon).", "Together these used 21 vCPU-minutes."]}}